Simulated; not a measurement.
{"formula": "C18H10Cl2O2S2", "space_group": "P-1", "property": "refractive index and optical absorption", "method": {"name": "r²SCAN+rVV10 by independent particles, moved to HSE06's gap, without excitons, local fields, phonons or spin–orbit coupling", "program": "dft", "known_error": "In our tests on three crystals of molecules or rare-gas atoms the refractive index was 6 to 9% too high, partly because their relaxed cells are denser than the measured ones."}, "notes": ["Local fields, which are strong in a molecule or a molecular ion, would lower the index most along its bonds, and can halve the birefringence, though they hardly changed a carbonate's.", "The onsets rest on HSE06's gap, which is too narrow in such crystals, and leave out excitons, which lower a real edge and so take back much of that error, or reverse it. In our two tests, that gap lay 0.3 and 0.4 eV above the measured edge of absorption.", "Coordinates of k are in the reciprocal axes of the conventional cell."], "caution": "The crystal's structure or ground state is in some doubt; see the notes after the results.", "structure": {"cell": {"a": 3.798, "b": 8.729, "c": 11.168, "alpha": 95.39, "beta": 91.88, "gamma": 90.37}, "sites": [["C", "2i", 0.0189, 0.1292, 0.2558], ["C", "2i", 0.0512, 0.9855, 0.3176], ["C", "2i", 0.0766, 0.5948, 0.8589], ["C", "2i", 0.0906, 0.4072, 0.2533], ["C", "2i", 0.1403, 0.2724, 0.3105], ["C", "2i", 0.1407, 0.8737, 0.8586], ["C", "2i", 0.1843, 0.7378, 0.9131], ["C", "2i", 0.3315, 0.3024, 0.4258], ["C", "2i", 0.411, 0.4699, 0.4495], ["H", "2i", 0.0632, 0.1124, 0.7384], ["H", "2i", 0.0845, 0.0026, 0.5973], ["H", "2i", 0.1223, 0.4909, 0.9026], ["H", "2i", 0.2353, 0.9815, 0.9046], ["H", "2i", 0.3247, 0.9605, 0.341], ["O", "2i", 0.4273, 0.2102, 0.4962], ["S", "2i", 0.2575, 0.576, 0.3352], ["Cl", "2i", 0.3783, 0.7472, 0.0567]], "relaxed_in": "r²SCAN+rVV10", "starting_structure": "a measured one from the Crystallography Open Database"}, "values": {"refractive_index_at_long_wavelengths": 2.07, "electronic_permittivity": 4.44, "refractive_index_at_589_nm": 2.21, "refractive_index_at_589_nm_by_polarisation": {"at 41° from a": 2.52, "at 47° from c": 1.87, "at 34° from b": 2.21}, "birefringence_at_long_wavelengths": 0.916, "birefringence_at_589_nm": 0.65, "abbe_number": null, "onset_of_direct_absorption_at_1_per_μm_eV": 2.01, "onset_above_band_gap_eV": 0.01, "onset_of_direct_absorption_at_10_per_μm_eV": 2.01, "direct_absorption_at_589_nm_per_μm": 20, "efficiency_of_an_ideal_solar_cell_0.5_μm_thick_by_direct_absorption_percent": 19.6}, "ground_state": {"method": "r²SCAN+rVV10", "program": "dft", "energy_above_hull_meV_per_atom": 218, "magnetic_order": "none"}, "notes_on_the_results": {"notes": ["Every transition is moved up by 0.58 eV, which makes the least direct gap 2.01 eV, as in HSE06. That is also its band gap, to within 0.02 eV.", "The transition across r²SCAN+rVV10's least direct gap, at the zone-boundary point k = (0, 0.5, 0), is weak: its Kane energy 2|p|²/m is 0.44 eV, as a mean over polarisations. The first transition at that point whose mean Kane energy is 1 eV or more lies 2.30 eV higher. But absorption is strong just above that gap, so the transition across the least direct gap doesn't describe the edge.", "Some polarisation reaches 1 per μm at 2.01 eV, and each has done so by 3.54 eV. But they don't all reach it at once until 4.38 eV.", "Up to 9 eV, the mean ε₂, smoothed by 0.1 eV, has 5 peaks, of which the lowest in energy and the most prominent are 3.9 at 2.1 eV, 4.4 at 3.4 eV, 5.0 at 4.5 eV and 4.0 at 5.6 eV.", "Light of 589 nm lies above the direct gap, so the index there is the real part of a complex one, which we haven't tested and which can change fast with the wavelength. The mean index doesn't rise from 656 nm to 486, where it is 2.48 and 1.71, so it has no Abbe number.", "The mean indices, the absorption, its onsets and the efficiency are from n and k averaged over the three principal polarisations, whose permittivities are the eigenvalues of the complex tensor. The electronic permittivity is the mean of those eigenvalues in the static limit, and so needn't be the mean index squared. At 589 nm the three polarisations have indices of 1.72, 2.21 and 2.70, and coefficients 4πk/λ of 0.64, 0.18 and 59 per μm. The principal polarisations aren't all linear here, so their indices differ from those of linear ones, which give the birefringence. The onsets that are given for single polarisations are for linear ones, which needn't be these. Where the polarisations differ much, a real film or powder can be far from their mean, depending on its grains' size and orientation. Strong transitions at lower photon energies push at least one polarisation's ε₁ near or below zero there. Local fields and those transitions' lifetimes would move and weaken that resonance, so the values at this wavelength are only rough.", "Sunlight (AM1.5G) offers 14.7 mA/cm² above the band gap of 1.99 eV, of which a film 500 nm thick on a mirror, with no reflection at its front, absorbs 12.6. With only the radiative loss of a perfect absorber with that gap, a film's efficiency would be 19.6%.", "The remaining notes are on the crystal's structure and ground state.", "In our tests on crystals of molecules, so narrow a gap in r²SCAN+rVV10 was typically 25 to 40% narrower than HSE06's, which may itself be too narrow."]}, "run_times": {"this_property": ["HSE06 single point with band energies (34 atoms, 48 k-points, bands at 5 k-points): 26 s on 32 vCPUs (AMD EPYC).", "r²SCAN+rVV10 single point with independent-particle optics (34 atoms, 48 k-points, 147 bands, k·p interpolation between the k-points): 34 s on 16 vCPUs (AMD EPYC).", "r²SCAN+rVV10 single point with independent-particle optics (34 atoms, 48 k-points, 1 k-point for the optics, 42 empty bands): 12 s on 16 vCPUs (AMD EPYC).", "Together these used 26 vCPU-minutes."]}}